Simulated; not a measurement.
{"what": "Modifying a surface, as before an etch: added O, on bare VN(100)", "coverage": "8 O atoms in the cell, which is 11.9 per nm², or 1 for each (1×1) cell of the unreconstructed face", "series": "The coverage changes, through 1, 2, 4, 6, 8, 12 and 16 in the cell.", "method": "Plane-wave PAW DFT in our DFT code, with a smooth cutoff centred on 570 eV, a shifted 4×4 mesh, a dipole correction, and Gaussian smearing of 0.2 eV, extrapolated to zero. Slabs and gases were relaxed in r²SCAN+rVV10. RPBE and rev-vdW-DF2 are single points on the r²SCAN+rVV10 structures and lattice, and of those only rev-vdW-DF2 has dispersion. The cell keeps the untreated lattice, so a modified layer can be strained. Energies have no zero-point, thermal or spin–orbit terms, and none is a barrier. Each slab's energy had a search for lower electronic states, spin-polarised ones included. Each gas is the lowest of a few shapes, in each functional's own lowest spin, which needn't be the measured ground state.", "starting_surface": "V₃₂N₃₂, over 67.0 Å². The slab was cut from the bulk crystal, with 4 atomic layers. The lowest 2 are held at the bulk's places.", "search": "Basin hopping with short anneals, on the learned potentials PET-MAD-XS and PET-MAD-S (1.6), which have no spin, tried 9,646 structures, with the added atoms on the surface, in its bonds and beneath it. From the lowest, 400 more were tried on another learned potential. The lowest structures on like materials and at a lower coverage (repeated at other sites) were also tried here, first on a learned potential. The structure shown was missed by this coverage's own search, and made for this case from another coverage's or a like surface's lowest. The surface's own atoms could move, but none was added or lost. A structure didn't count if a molecule had come off, if two like added atoms had bonded, if one lay among the held atoms, or if it stood over 6 Å above the starting top. DFT calculated 22 of them and relaxed 10, with PET-MAD-S choosing the optimiser's steps. 1 other went uncalculated, for want of time. The lowest in this cell needn't be the real surface's form, nor one that it can reach.", "known_errors": "This surface's values haven't been checked against measurements. On elemental metals, r²SCAN+rVV10 overbound 14 measured adatoms by a mean 12% of their bonds (0.41 eV), and RPBE erred by 5%. Against nine measured enthalpies of reactions among main-group gases, the bare electronic energies were off by a mean 2% (0.16 eV) in r²SCAN+rVV10, 8% in RPBE, 5% in rev-vdW-DF2 and 2% in HSE06. Against four of tungsten's fluorides, which also lack spin–orbit coupling, r²SCAN+rVV10 overbound by a mean 7% (0.9 eV). Removal energies haven't been checked against measurements, and aren't etch rates. They can jump by several eV between coverages, with how well the hole heals. Of about 1,600 whose remaining atoms another calculation also reached, a fifth were over 10% lower with the rest in its lowest known form. RPBE's removal energies can be far below the others'. In one test each on Si, TiN and HfO₂, relaxing the slabs in RPBE at its own volume raised them by 1, 5 and 19% (up to 0.65 eV), which closed under a fifth of that difference. A second search, twice as hard and from another seed, ended over 0.05 eV a cell above or below the first in 3 of 78 plain overlayers, and in 33 of 76 rebuilt layers. Those 33 differed by a median 3% of the mean reaction energy (0.04 eV), and four by over 10%. On the same structures and one k-point, VASP differed from our DFT code by a mean 0.7% in both 173 reaction energies (0.01 eV) and 100 removal energies (0.03 eV). Lower structures can still have been missed. A rebuilt layer's shift of levels depends on the structure that its search ended in, which all the methods share. In 76 such layers a second search moved it by a mean 22% (0.24 eV) in r²SCAN+rVV10, and by up to 2 eV, with a change of sign. It moved 78 plain overlayers' shifts by a mean 4%, and seven of those by 0.05 to 0.5 eV. ", "doubts": ["Some of these results are doubtful; see the notes after them."], "lowest_structure_in_r²SCAN+rVV10": "Back bonds broken in the cell: 16. Added atoms that lie beneath a neighbour: 0. Atoms other than H, N, O, S and halogens that lie over 1.2 Å from the starting places that they best match: 4 V (up to 2.7 Å; 2 lifted by over 1.5 Å, and at most 1.8).", "reaction_energies_eV (negative is downhill)": [{"reaction": "1/2 O₂(g) → O(surface)", "mean_from_the_starting_surface": {"r²SCAN+rVV10": -2.95, "RPBE": -2.48, "rev-vdW-DF2": -2.74}, "methods_on_its_sign": "they agree", "mean_from_6_to_8_in_the_cell": {"r²SCAN+rVV10": -2.73, "RPBE": -2.32, "rev-vdW-DF2": -2.57}}, {"reaction": "O(g) → O(surface)", "mean_from_the_starting_surface": {"r²SCAN+rVV10": -5.78, "RPBE": -5.38, "rev-vdW-DF2": -5.82}, "methods_on_its_sign": "they agree"}, {"reaction": "H₂O(g) → O(surface) + H₂(g)", "mean_from_the_starting_surface": {"r²SCAN+rVV10": -0.46, "RPBE": -0.12, "rev-vdW-DF2": -0.32}, "methods_on_its_sign": "they agree"}], "taking_off_an_atom": {"about": "The energy to take one atom of the surface into the gas, alone or with ligands from within 5 Å. PET-MAD-S ranked up to 12 unlike atoms that have enough within that reach, mostly with only their own and the nearest others, and DFT relaxed what the easiest of those left behind. That had no further search, so each value is an upper bound on its reaction's energy in this cell. A lone atom was taken from a modified site. Bonds and moves are net changes, since a like atom can drop into the hole. Only these products were tried.", "from_the_starting_surface": [{"leaves_as": "V(g)", "its_unpaired_electrons_in_r²SCAN+rVV10": 5, "energy_eV": {"r²SCAN+rVV10": 7.63, "RPBE": 6.79, "rev-vdW-DF2": 8.02}, "methods_on_the_sign": "they agree", "bonds_cut": {"V–N": 5}, "atoms_tried": 1, "largest_move_of_the_rest_Å": 0.19, "doubts": ["Some of these results are doubtful; see the notes after them."], "with_the_rest_in_its_lowest_known_form": {"about": "Another calculation reached a lower structure of the remaining atoms, by taking VBr₄ off the surface with added Br (4 in the cell). Getting there from this one may take several hops, which weren't calculated, or only another order of the spins.", "energy_eV": {"r²SCAN+rVV10": 7.47, "RPBE": 6.84, "rev-vdW-DF2": 8.05}, "doubts": ["Some of these results are doubtful; see the notes after them."], "notes_on_the_results": {"doubts": ["It's magnetic in r²SCAN+rVV10 (34.9 μB over all atoms) but hardly or not at all in rev-vdW-DF2, so that may be r²SCAN's known excess of magnetism.", "In r²SCAN+rVV10 the program warned of: unconfirmed state.", "In RPBE the program warned of: unconfirmed state.", "In rev-vdW-DF2 the program warned of: unconfirmed state."]}}, "notes_on_the_results": {"doubts": ["It's magnetic in r²SCAN+rVV10 (34.2 μB over all atoms) but hardly or not at all in rev-vdW-DF2, so that may be r²SCAN's known excess of magnetism.", "In r²SCAN+rVV10 the program warned of: unconfirmed state.", "In RPBE the program warned of: unconfirmed state.", "In rev-vdW-DF2 the program warned of: unconfirmed state."]}}], "gave_no_value": ["all of this surface's removals, which weren't finished, for want of time"]}, "the_modified_layer": {"about": "All in r²SCAN+rVV10, as means over each group. For the surface's own atoms, two numbers are the values before and after the modification. Bonds are judged by distance. A back bond joins two of the starting surface's atoms, other than H and terminal groups, and counts as broken once it's 25% longer or another atom has gone into it. ICOHP (more negative for a stronger covalent bond, and not a bond energy) and the bond order ICOBI come from our DFT code's own, still provisional projection, and compare only between bonds of the same elements. Bader's charges are left out where their basins are in doubt. Löwdin's depend on the projection, and show only trends.", "added_atoms": [{"atoms": "4 O, bonded to 2 V", "height_over_those_Å": 0.64, "Bader_charge_e": -1.0, "Löwdin_charge_e": -0.6, "O–V": {"length_Å": 1.799, "range_Å": [1.71, 1.89], "ICOHP_eV": -5.82, "ICOBI": 0.92}}, {"atoms": "2 O, bonded to 3 V", "height_over_those_Å": 0.75, "Bader_charge_e": -1.09, "Löwdin_charge_e": -0.68, "O–V": {"length_Å": 1.939, "ICOHP_eV": -3.84, "ICOBI": 0.58}}, {"atoms": "2 O, bonded to 1 V", "height_over_those_Å": 1.57, "Bader_charge_e": -0.7, "Löwdin_charge_e": -0.35, "O–V": {"length_Å": 1.568, "ICOHP_eV": -11.28, "ICOBI": 2.11}}], "lowest_and_highest_added_atom_over_the_starting_top_Å": [1.74, 2.02], "mean_distance_to_the_nearest_like_added_atom_Å": {"O": 2.69}, "the_surface's_atoms": [{"atoms": "4 V, bonded to 1 O of the added atoms", "rise_Å": 0.38, "Bader_charge_e": [1.71, 1.91], "change_of_Löwdin_charge_e": 0.14, "size_of_the_Hirshfeld_moment_μB": [0.89, 0.77], "back_bonds_an_atom": {"before": 5.0, "kept": 4.5, "broken": 0.5}, "kept_back_bonds": {"to": "N", "length_Å": [2.041, 2.032], "ICOHP_eV": [-3.51, -3.42], "ICOBI": [0.567, 0.51]}}, {"atoms": "2 V, bonded to 2 O of the added atoms", "rise_Å": 1.18, "Bader_charge_e": [1.68, 2.15], "change_of_Löwdin_charge_e": 0.38, "size_of_the_Hirshfeld_moment_μB": [1.23, 0.36], "back_bonds_an_atom": {"before": 5.0, "kept": 2.0, "broken": 3.0}, "kept_back_bonds": {"to": "N", "length_Å": [2.055, 1.851], "ICOHP_eV": [-3.4, -5.42], "ICOBI": [0.526, 0.916]}}, {"atoms": "2 lifted V, bonded to 4 O of the added atoms", "rise_Å": 1.77, "Bader_charge_e": [1.71, 2.08], "change_of_Löwdin_charge_e": 0.32, "size_of_the_Hirshfeld_moment_μB": [0.84, 0.67], "back_bonds_an_atom": {"before": 5.0, "kept": 1.0, "broken": 4.0}, "kept_back_bonds": {"to": "N", "length_Å": [2.055, 1.743], "ICOHP_eV": [-3.44, -7.01], "ICOBI": [0.551, 1.322]}}], "broken_back_bonds_in_the_cell": 16, "the_cell's_net_and_summed_absolute_moments_μB": {"before": [5.45, 36.8], "after": [9.33, 31.8], "note": "18.7 of that last sum lies on the held atoms at the slab's back, and not in the modified layer."}}, "levels_eV": {"work_function_before_and_after": {"r²SCAN+rVV10": [3.64, 5.84], "RPBE": [3.5, 5.46], "rev-vdW-DF2": [4.04, 5.87]}, "its_change": {"r²SCAN+rVV10": 2.19, "RPBE": 1.96, "rev-vdW-DF2": 1.83}}, "other_structures": {"others_that_r²SCAN+rVV10_relaxed_to_within_0.01_to_0.2_eV_a_cell": 0, "some_with_other_sites_or_bonds (which needn't be the next lowest)": [{"r²SCAN+rVV10_energy_above_this_one_eV_a_cell": 1.55, "added_atoms": "4 O bonded to 2 V; 3 O bonded to 3 V; 1 O bonded to 1 V. Broken bonds of the surface's own: 21. New ones: 1."}, {"r²SCAN+rVV10_energy_above_this_one_eV_a_cell": 1.56, "added_atoms": "3 O bonded to 1 V; 2 O bonded to 2 V, with at least one of those over 0.6 Å above it; 2 O bonded to 3 V; 1 O bonded to 2 V. Broken bonds of the surface's own: 21."}]}, "structure": {"about": "Relaxed in r²SCAN+rVV10, in Cartesian Å, and without its 32 deepest atoms.", "cell": [[8.183, 0.0, 0.0], [0.0, 8.183, 0.0], [0.0, 0.0, 26.0]], "added": ["O 4.13 4.03 10.37", "O 1.99 6.17 10.37", "O 7.99 3.90 10.30", "O 1.86 1.86 10.30", "O 6.32 6.28 10.25", "O 4.23 0.18 10.25", "O 6.31 1.86 10.09", "O 8.00 0.17 10.09"], "others": ["V 0.04 2.09 9.93", "V 6.08 8.12 9.89", "V 7.17 5.10 9.36", "V 3.05 1.03 9.36", "V 4.11 4.05 8.80", "V 2.01 6.16 8.80", "N 6.03 4.13 8.27", "N 2.08 8.08 8.27", "N 0.10 6.11 8.27", "N 4.06 2.15 8.27", "N 3.96 6.00 8.22", "N 2.17 4.21 8.21", "V 6.05 2.15 8.19", "V 0.11 8.09 8.19", "N 0.01 2.05 8.19", "N 6.18 0.04 8.15", "V 4.06 6.11 6.55", "V 2.05 4.09 6.54", "V 0.07 2.12 6.36", "V 6.04 8.08 6.27", "V 4.04 2.07 6.26", "V 0.02 6.09 6.26", "V 2.14 0.00 6.25", "V 6.14 4.18 6.25", "N 6.13 2.06 6.18", "N 0.02 8.17 6.18", "N 4.10 8.15 6.13", "N 6.10 6.14 6.13", "N 4.06 4.13 6.11", "N 2.09 6.10 6.11", "N 2.05 2.09 6.11", "N 0.04 4.10 6.11"]}, "notes_on_the_results": {"doubts": ["In r²SCAN+rVV10 the program warned of: unconfirmed state.", "In RPBE the program warned of: unconfirmed state.", "In rev-vdW-DF2 the program warned of: unconfirmed state.", "Of the starting surface: It's magnetic in r²SCAN+rVV10 (36.8 μB over all atoms) but hardly or not at all in rev-vdW-DF2, so that may be r²SCAN's known excess of magnetism.", "Of the starting surface: In r²SCAN+rVV10 the program warned of: unconfirmed state.", "Of the starting surface: In RPBE the program warned of: unconfirmed state.", "Of the starting surface: In rev-vdW-DF2 the program warned of: unconfirmed state."]}, "run_times": ["r²SCAN+rVV10 relaxation of the starting surface in our DFT code, with other functionals' single points (64 atoms): 5,488 s on 16 vCPUs (AMD EPYC).", "r²SCAN+rVV10 relaxations of a gas in our DFT code, with other functionals' single points, 5 runs (1 to 3 atoms): 29 to 1,033 s each on 8 vCPUs (AMD EPYC).", "relaxations with the treatment undone, on the learned potential PET-MAD-S (1.6): 74 s on 32 vCPUs (AMD EPYC 9755).", "r²SCAN+rVV10 relaxations of the surfaces that products leave behind, in our DFT code, with other functionals' single points (63 atoms): 2,286 s on 32 vCPUs (AMD EPYC).", "basin hopping on the learned potentials PET-MAD-XS and PET-MAD-S (1.6), 2 runs (72 atoms): 987 to 1,679 s each on 16 vCPUs (AMD EPYC).", "random changes to structures, with no calculation, 2 runs: 11 s each on 4 vCPUs (AMD EPYC).", "relaxations with a learned potential, and not DFT, 4 runs (72 atoms): 1 to 12 s each on one shared H100.", "r²SCAN+rVV10 relaxations of a coverage's candidates in our DFT code, with other functionals' single points, 2 runs (72 atoms): 14,260 to 21,109 s each on 32 vCPUs (AMD EPYC, AMD EPYC 9755)."]}